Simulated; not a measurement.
{"title": "Al(CH₃)₃(g) + H* → Al(CH₃)₂* + CH₄(g), at a surface C atom at a step's edge on H-covered 4H-SiC(0001) with bilayer steps", "sort": "exchange with a surface group", "process": "epitaxy on 4H-SiC from the vapour, or its doping, pretreatment or contamination", "equation": "Al(CH₃)₃(g) + H* → Al(CH₃)₂* + CH₄(g)", "surface": "H-covered 4H-SiC(0001) with bilayer steps: the face that ends in Si, with a strip of the top bilayer, four zigzag chains wide, that runs along ⟨11-20⟩ and repeats every eight. The slab is two atomic layers thinner between the strips. The site is at the edge that ends in atoms with one dangling bond each. At the other edge, a top atom of Si is bonded to the lower terrace, and one of C bears two H. The terraces are far narrower than an off-axis wafer's, and only one of the polytype's two sorts of bilayer is on top. Each dangling bond bears H. The site is a surface C atom at a step's edge. In the equation, * marks a group on the surface.", "molecules": ["trimethylaluminium"], "series": [{"series": "exchange with a surface group, as the face changes (reaction: Al(CH₃)₃(g) + H* → Al(CH₃)₂* + CH₄(g); crystal: 4H-SiC; cover of the other sites: H)", "what_changes": "the face", "here": "(0001) with bilayer steps, at a surface C atom at a step's edge"}, {"series": "exchange with a surface group, as the reaction changes (crystal: 4H-SiC; face: (0001) with bilayer steps; cover of the other sites: H; at a surface C atom at a step's edge)", "what_changes": "the reaction", "here": "Al(CH₃)₃(g) + H* → Al(CH₃)₂* + CH₄(g)"}], "method": {"slab": "The slab has 6 atomic layers, and was built at the bulk's r²SCAN+rVV10 lattice constants. Its lowest two layers are held, as is the underside's ending of H. The top's reconstruction and cover were chosen, and weren't tested against others. For this record DFT relaxed all but the 96 held atoms of the slab's 224 (Si₈₀C₈₀H₆₄), in a periodic cell of 12.30 by 21.30 Å at 90° (2.62 nm²) that is 25 Å high.", "dft": "Plane-wave PAW DFT in our DFT code, with a cutoff of 510 eV (around which the plane waves fade out), the single k-point (0.25, 0.25), Gaussian smearing of 0.02 eV and a dipole correction. Each gas is one molecule in a box, at the same cutoff. Structures were converged on r²SCAN+rVV10's own forces, to 0.03 eV/Å unless a doubt says otherwise, by our optimiser, in which a learned potential only chooses the next point. Each energy is then a single point with a search for lower electronic states, magnetic ones included. The values in HSE06-D3(BJ), rev-vdW-DF2, RPBE and ωB97M-V are such single points on r²SCAN+rVV10's structures, and not those methods' own minima or saddles. RPBE has no dispersion term, so can put a state that dispersion binds, as it does a large adsorbed molecule, far too high.", "search": "Paths were searched with the potential PET-MAD (PET-MAD-S 1.6, learned from r²SCAN without spin), with D3(BJ) added. From 1 choice of reacting atoms it relaxed 99 poses with the bonds half made, tried to climb from 5 of them to saddles, and drove the bonds from 10 other starts, and found 14 paths, repeats included. 2 of the lowest paths were then tried in DFT. The record gives one that runs downhill from the gas if there is one, and otherwise the lowest, preferring those without side reactions. Each saddle has a negative curvature in DFT, and was followed down on both sides. A lower path, or another reaction altogether, may exist. Any barrier between the gas and the path's start wasn't searched for in DFT.", "zero_point_terms": "They are harmonic, from the vibrations of 20 atoms at and around the reacting bonds, with all the others held. Each is for r²SCAN+rVV10's own states, and needn't suit a method whose value is between others.", "warnings": "The optimiser's points go through the program's interface for dynamics, which can warn of a trajectory's energy whenever the search jumps to an unrelated structure. A real change of electronic state at a given structure shows against its single point, and is then listed as a doubt."}, "known_errors": ["This sort of step hasn't been checked against measurements. Where 17 of our saddles' energies from the gas were set against experiments, mostly for small molecules on silicon and metals, r²SCAN+rVV10 was off by 0.38 eV on average (70% of their mean size), and too low in 16. On the same structures the error was 0.30 eV (55%) in rev-vdW-DF2, 0.28 eV (51%) in RPBE.", "In 94 random steps of this kind, a second search with two to four times the tries found a path more than 0.1 eV lower, or one with no barrier, in 6, where barriers averaged 1.0 eV. Six slower ones hadn't ended, and neither search can find a mechanism that wasn't among its routes.", "On our structures, mostly of non-metals, VASP's single points repeated 133 of r²SCAN+rVV10's barriers to 0.008 eV on average (1% of their mean size), and 159 reaction energies to 0.012 eV (1%). A finer k-mesh moved such values by under 0.01 eV on average (under 1%), and by 0.17 eV at most.", "Energies are electronic ones, extrapolated to no smearing, with no zero-point, thermal or entropy terms and no spin–orbit coupling. They hold for this slab and coverage, and the slab's size wasn't varied for this case."], "reacting_bonds": {"site_and_mechanism": "the two bonds swap partners", "bonds_to_form": ["Al225–C30", "C226–H223"], "bonds_to_break": ["Al225–C226", "C30–H223"]}, "outcome": "One saddle was found on the path.", "values": [{"quantity": "barrier", "definition": "The energy of the saddle less that of the path's start.", "eV": {"r²SCAN+rVV10": 1.8, "HSE06-D3(BJ)": 1.81, "rev-vdW-DF2": 1.79, "RPBE": 2.0, "ωB97M-V": 2.04}, "agreement": "The slab's 4 methods with dispersion span 0.25 eV, or 14% of r²SCAN+rVV10's value.", "zero_point_term_to_add_eV": {"r²SCAN+rVV10": -0.08}}, {"quantity": "saddle's energy from the gas", "definition": "The energy of the saddle less that of the reactants apart. It's negative where the saddle lies below the gas's level.", "eV": {"r²SCAN+rVV10": 1.31, "HSE06-D3(BJ)": 1.21, "rev-vdW-DF2": 1.33, "RPBE": 2.15, "ωB97M-V": 1.51}, "agreement": "The slab's 4 methods with dispersion agree on the sign, and span 0.30 eV, or 23% of r²SCAN+rVV10's value. RPBE, without dispersion, has the same sign as r²SCAN+rVV10.", "zero_point_term_to_add_eV": {"r²SCAN+rVV10": -0.04}}, {"quantity": "reverse barrier", "definition": "The energy of the saddle less that of the path's end.", "eV": {"r²SCAN+rVV10": 2.06, "HSE06-D3(BJ)": 2.18, "rev-vdW-DF2": 2.06, "RPBE": 2.08, "ωB97M-V": 2.34}, "agreement": "The slab's 4 methods with dispersion span 0.28 eV, or 14% of r²SCAN+rVV10's value.", "zero_point_term_to_add_eV": {"r²SCAN+rVV10": -0.09}}, {"quantity": "largest rise", "definition": "Each method's own largest rise from one state to a later one, between the reactants and the products, among the states that it calculated. In r²SCAN+rVV10 it's from the path's start to the saddle.", "eV": {"r²SCAN+rVV10": 1.8, "HSE06-D3(BJ)": 1.81, "rev-vdW-DF2": 1.79, "RPBE": 2.15, "ωB97M-V": 2.04}, "agreement": "The slab's 4 methods with dispersion span 0.25 eV, or 14% of r²SCAN+rVV10's value.", "zero_point_term_to_add_eV": {"r²SCAN+rVV10": -0.08}}, {"quantity": "adsorption energy", "definition": "The energy of the path's start less that of the reactants apart. It's negative where the gas binds, before it reacts. Only places near the reacting sites were searched.", "eV": {"r²SCAN+rVV10": -0.49, "HSE06-D3(BJ)": -0.61, "rev-vdW-DF2": -0.46, "RPBE": 0.15, "ωB97M-V": -0.53}, "agreement": "The slab's 4 methods with dispersion agree on the sign, and span 0.15 eV, or 31% of r²SCAN+rVV10's value. RPBE, without dispersion, has the opposite sign to r²SCAN+rVV10.", "zero_point_term_to_add_eV": {"r²SCAN+rVV10": 0.05}}, {"quantity": "reaction energy", "definition": "The energy of the products apart less that of the reactants apart. It's negative where the step releases energy. The surface after was relaxed from this path's end, and may not be in its lowest form.", "eV": {"r²SCAN+rVV10": -0.64, "HSE06-D3(BJ)": -0.82, "rev-vdW-DF2": -0.61, "RPBE": 0.02, "ωB97M-V": -0.7}, "agreement": "The slab's 4 methods with dispersion agree on the sign, and span 0.21 eV, or 33% of r²SCAN+rVV10's value.", "zero_point_term_to_add_eV": {"r²SCAN+rVV10": 0.03}}, {"quantity": "reaction energy before anything leaves", "definition": "The energy of the path's end less that of the reactants apart.", "eV": {"r²SCAN+rVV10": -0.75, "HSE06-D3(BJ)": -0.97, "rev-vdW-DF2": -0.73, "RPBE": 0.06, "ωB97M-V": -0.83}, "agreement": "The slab's 4 methods with dispersion agree on the sign, and span 0.24 eV, or 32% of r²SCAN+rVV10's value. RPBE, without dispersion, has the opposite sign to r²SCAN+rVV10.", "zero_point_term_to_add_eV": {"r²SCAN+rVV10": 0.06}}, {"quantity": "desorption energy of what leaves", "definition": "The energy of the products apart less that of the path's end. It includes the surface's relaxation afterwards, and no barrier to it was searched for.", "eV": {"r²SCAN+rVV10": 0.11, "HSE06-D3(BJ)": 0.15, "rev-vdW-DF2": 0.12, "RPBE": -0.04, "ωB97M-V": 0.13}, "agreement": "The slab's 4 methods with dispersion agree on the sign, and span 0.04 eV, or 36% of r²SCAN+rVV10's value. RPBE, without dispersion, has the opposite sign to r²SCAN+rVV10.", "zero_point_term_to_add_eV": {"r²SCAN+rVV10": -0.02}}], "rate_constants": {"about": "log₁₀ of rates in s⁻¹ over one saddle at one site, by harmonic transition-state theory. Each takes its method's energies, and r²SCAN+rVV10's quantum vibrations of the atoms that the zero-point terms cover, with those under 50 cm⁻¹ raised to that. The spread is that of the methods with dispersion. It isn't the whole error, since tunnelling, other paths, anharmonic motion and the other atoms' entropy are left out. None is given where a barrier is too low for the theory, or from a molecule that the method binds by under 3kT. They haven't been checked against measurements, and aren't rates of growth or etching.", "tables": [{"of": "From the gas over the saddle. It's for a free site and an ideal gas at 1 Torr, and holds while adsorbed molecules mostly desorb again. None is given where they would mostly fill the site.", "rates": [{"celsius": 1100, "log10_per_second": {"r²SCAN+rVV10": -4.1, "HSE06-D3(BJ)": -3.8, "rev-vdW-DF2": -4.2, "RPBE": -7.2, "ωB97M-V": -4.9}, "spread_in_decades": 1.1}, {"celsius": 1350, "log10_per_second": {"r²SCAN+rVV10": -3.3, "HSE06-D3(BJ)": -3.0, "rev-vdW-DF2": -3.4, "RPBE": -5.9, "ωB97M-V": -3.9}, "spread_in_decades": 0.9}, {"celsius": 1600, "log10_per_second": {"r²SCAN+rVV10": -2.6, "HSE06-D3(BJ)": -2.4, "rev-vdW-DF2": -2.7, "RPBE": -4.9, "ωB97M-V": -3.2}, "spread_in_decades": 0.8}]}, {"of": "From the path's start over the saddle. The molecule can desorb instead, so this doesn't rank gases by how readily they react.", "rates": [{"celsius": 1100, "log10_per_second": {"r²SCAN+rVV10": 6.0, "HSE06-D3(BJ)": 6.0, "rev-vdW-DF2": 6.0, "RPBE": null, "ωB97M-V": 5.1}, "spread_in_decades": 0.9}, {"celsius": 1350, "log10_per_second": {"r²SCAN+rVV10": 7.0, "HSE06-D3(BJ)": 7.0, "rev-vdW-DF2": null, "RPBE": null, "ωB97M-V": 6.3}}, {"celsius": 1600, "log10_per_second": {"r²SCAN+rVV10": null, "HSE06-D3(BJ)": 7.7, "rev-vdW-DF2": null, "RPBE": null, "ωB97M-V": 7.1}}]}]}, "states": {"about": "All of these are r²SCAN+rVV10's, unless a key names another method. An atom's number is its place in the cell, and a bonded neighbour is any atom within about 1.3 times the sum of the covalent radii, which at a saddle can be a mere contact. Energies count from the surface before the step, with any arriving gas far away. An imaginary wavenumber is from DFT's curvature along a direction that the optimiser's model gave, so its size is a lower limit. Stiff vibrations are the harmonic ones above 1300 cm⁻¹, of the atoms around the reacting bonds alone. Bader's charges are left out where their basins were doubtful, and on a slab with covalent bonds between like atoms, where their signs can mislead. Löwdin's are on another scale, and are too positive by the electrons that their orbitals miss, as their mean shows. A slab's gap and edges are those of the whole thin slab at its k-points, surface states and underside included, so they aren't the material's own. Those points omit Γ, so they can overstate even the slab's gap, and serve only to compare states. Where a molecule has no bound empty level, its LUMO is a state of its box. The dipole is the whole cell's, and is positive where its positive end is on top.", "in_order": [{"state": "the surface before the step", "is": "a minimum", "lengths_Å": {"C30–H223": 1.1}, "stiff_vibrations_per_cm": [2171, 2179, 3013], "bonded_neighbours_Å": {"C30": "H223 1.10, Si14 1.87, Si15 1.87, Si46 1.88", "H223": "C30 1.10"}, "loewdin_charges_e": {"C30": -0.95, "H223": 0.21, "mean of all atoms": 0.04}, "gap_eV": {"r²SCAN+rVV10": 3.36, "HSE06-D3(BJ)": 3.98}, "band_edges_from_the_vacuum_eV": {"r²SCAN+rVV10": {"highest_filled": -5.94, "lowest_empty": -2.58}, "HSE06-D3(BJ)": {"highest_filled": -6.33, "lowest_empty": -2.34}}, "dipole_e_Å": -2.38}, {"state": "the arriving gas", "is": "a molecule of AlC₃H₉", "lengths_Å": {"Al225–C226": 1.95}, "bonded_neighbours_Å": {"Al225": "C234 1.95, C230 1.95, C226 1.95", "C226": "H228 1.09, H229 1.09, H227 1.10, Al225 1.95"}, "loewdin_charges_e": {"Al225": 1.21, "C226": -0.89, "mean of all atoms": 0.03}, "homo_lumo_gap_eV": {"r²SCAN+rVV10": 5.76, "HSE06-D3(BJ)": 6.41}}, {"state": "the path's start", "is": "a minimum", "energy_eV": -0.49, "lengths_Å": {"Al225–C30": 3.94, "C226–H223": 2.62, "Al225–C226": 1.97, "C30–H223": 1.1}, "bonded_neighbours_Å": {"C30": "H223 1.10, Si15 1.86, Si14 1.88, Si46 1.88", "H223": "C30 1.10", "Al225": "C230 1.96, C234 1.96, C226 1.97", "C226": "H227 1.09, H229 1.09, H228 1.10, Al225 1.97"}, "loewdin_charges_e": {"C30": -0.94, "H223": 0.21, "Al225": 1.09, "C226": -0.87, "mean of all atoms": 0.04}, "gap_eV": {"r²SCAN+rVV10": 3.35, "HSE06-D3(BJ)": 3.98}, "dipole_e_Å": -2.6}, {"state": "the saddle", "is": "a saddle", "energy_eV": 1.31, "lengths_Å": {"Al225–C30": 3.31, "C226–H223": 1.28, "Al225–C226": 2.16, "C30–H223": 1.68}, "angles_deg": {"C226–Al225–C30": 61, "H223–C30–Al225": 33, "Al225–C226–H223": 71, "C30–H223–C226": 163}, "imaginary_wavenumber_per_cm": 865, "bonded_neighbours_Å": {"C30": "Si15 1.80, Si14 1.84, Si46 1.84", "H223": "C226 1.28", "Al225": "H207 1.82, C230 1.94, C234 1.95, C226 2.16, Si15 3.01", "C226": "H227 1.09, H229 1.09, H228 1.11, H223 1.28, Al225 2.16"}, "loewdin_charges_e": {"C30": -1.07, "H223": 0.23, "Al225": 1.13, "C226": -0.73, "mean of all atoms": 0.04}, "gap_eV": {"r²SCAN+rVV10": 3.04, "HSE06-D3(BJ)": 3.64}, "dipole_e_Å": -2.0, "other_bonds_since_the_reactants": "Si15–Al225 and H207–Al225 formed"}, {"state": "the path's end", "is": "a minimum", "energy_eV": -0.75, "lengths_Å": {"Al225–C30": 2.01, "C226–H223": 1.09, "Al225–C226": 5.52, "C30–H223": 6.54}, "bonded_neighbours_Å": {"C30": "Si15 1.88, Si14 1.88, Si46 1.89, Al225 2.01", "H223": "C226 1.09", "Al225": "C230 1.96, C234 1.97, C30 2.01, Si15 3.00", "C226": "H228 1.09, H227 1.09, H229 1.09, H223 1.09"}, "loewdin_charges_e": {"C30": -1.05, "H223": 0.19, "Al225": 1.03, "C226": -0.65, "mean of all atoms": 0.04}, "gap_eV": {"r²SCAN+rVV10": 3.35, "HSE06-D3(BJ)": 3.97}, "dipole_e_Å": -2.42, "other_bonds_since_the_reactants": "Si15–Al225 formed"}, {"state": "the surface after the step", "is": "a minimum", "lengths_Å": {"Al225–C30": 2.01}, "bonded_neighbours_Å": {"C30": "Si15 1.88, Si14 1.88, Si46 1.88, Al225 2.01", "Al225": "C230 1.96, C234 1.97, C30 2.01, Si15 2.99"}, "loewdin_charges_e": {"C30": -1.05, "Al225": 1.04, "mean of all atoms": 0.04}, "gap_eV": {"r²SCAN+rVV10": 3.35, "HSE06-D3(BJ)": 3.97}, "band_edges_from_the_vacuum_eV": {"r²SCAN+rVV10": {"highest_filled": -5.97, "lowest_empty": -2.62}, "HSE06-D3(BJ)": {"highest_filled": -6.35, "lowest_empty": -2.39}}, "dipole_e_Å": -2.43, "other_bonds_since_the_reactants": "Si15–Al225 formed"}, {"state": "the leaving gas", "is": "a molecule of CH₄", "lengths_Å": {"C226–H223": 1.09}, "bonded_neighbours_Å": {"H223": "C226 1.09", "C226": "H229 1.09, H227 1.09, H228 1.09, H223 1.09"}, "loewdin_charges_e": {"H223": 0.21, "C226": -0.65, "mean of all atoms": 0.04}, "homo_lumo_gap_eV": {"r²SCAN+rVV10": 9.74, "HSE06-D3(BJ)": 10.18}}]}, "structures": {"about": "Positions in Å of the reacting groups and the atoms that hold them, with the vacuum along +z. The slab is periodic in its plane, so two bonded atoms may be printed a cell apart. The minima and saddles are r²SCAN+rVV10's.", "the path's start": "Si14 3.07 8.77 12.75; Si15 6.15 8.79 12.71; C30 4.61 9.64 12.11; Si46 4.61 9.74 10.24; H207 6.15 8.80 14.23; H223 4.60 10.65 12.53; Al225 6.00 10.20 15.75; C226 4.79 11.55 14.98; H227 3.80 11.18 14.71; H228 4.63 12.30 15.76; H229 5.20 12.09 14.13; C230 5.29 8.80 16.92; H231 5.95 7.93 16.98; H232 5.19 9.18 17.94; H233 4.30 8.44 16.61; C234 7.88 10.75 15.87; H235 7.95 11.56 16.60; H236 8.56 9.97 16.21; H237 8.28 11.16 14.94", "the saddle": "Si14 3.11 8.79 12.71; Si15 6.10 8.80 12.61; C30 4.61 9.67 12.13; Si46 4.61 9.77 10.29; H207 6.10 8.89 14.20; H223 4.64 10.78 13.39; Al225 5.76 10.39 15.15; C226 4.31 11.70 14.22; H227 3.23 11.54 14.23; H228 4.55 12.05 15.25; H229 4.57 12.55 13.59; C230 4.95 9.57 16.71; H231 5.61 8.81 17.14; H232 4.78 10.32 17.50; H233 3.99 9.10 16.50; C234 7.39 11.44 15.10; H235 7.41 12.11 15.97; H236 8.30 10.83 15.15; H237 7.48 12.09 14.22", "the path's end": "Si14 3.09 8.79 12.74; Si15 6.15 8.76 12.74; C30 4.63 9.71 12.18; Si46 4.62 9.76 10.29; H207 6.16 8.71 14.23; H223 3.38 15.93 13.77; Al225 4.73 11.32 13.38; C226 2.70 16.33 14.52; H227 1.68 16.00 14.29; H228 2.99 15.96 15.50; H229 2.74 17.41 14.50; C230 3.18 12.17 14.23; H231 3.22 11.94 15.30; H232 3.29 13.26 14.15; H233 2.17 11.93 13.88; C234 6.37 11.82 14.35; H235 6.07 12.50 15.16; H236 6.88 10.97 14.82; H237 7.12 12.36 13.76"}, "run_times": ["relaxations with the learned potential PET-MAD and D3(BJ) (224 atoms): 48 s on 8 vCPUs (AMD EPYC).", "search for the step's paths with the learned potential PET-MAD and D3(BJ) (237 atoms): 3,164 s on 16 vCPUs (AMD EPYC).", "r²SCAN+rVV10 relaxation in our DFT code, with the learned potential PET-MAD choosing the steps, 5 runs (224 to 237 atoms): 84 to 199 s each on 16 vCPUs (AMD EPYC, Intel Xeon).", "r²SCAN+rVV10 single point in our DFT code, with a search for lower electronic states, 8 runs (224 to 237 atoms): 133 to 197 s each on 16 vCPUs (AMD EPYC).", "r²SCAN+rVV10 relaxation of a molecule in our DFT code, with the learned potential PET-MAD choosing the steps, 2 runs (5 to 13 atoms): 23 to 40 s each on 8 vCPUs (AMD EPYC, Intel Xeon).", "r²SCAN+rVV10 single point of a molecule in our DFT code, with a search for lower electronic states, 2 runs (5 to 13 atoms): 15 to 24 s each on 8 vCPUs (AMD EPYC).", "r²SCAN+rVV10 search for saddles and their ends in our DFT code, with the learned potential PET-MAD choosing the steps (237 atoms): 1,654 s on 16 vCPUs (AMD EPYC).", "rev-vdW-DF2 single point of a molecule in our DFT code, with a search for lower electronic states, 2 runs (5 to 13 atoms): 16 to 17 s each on 8 vCPUs (AMD EPYC, Intel Xeon).", "RPBE single point of a molecule in our DFT code, with a search for lower electronic states, 2 runs (5 to 13 atoms): 10 to 11 s each on 8 vCPUs (AMD EPYC, Intel Xeon).", "HSE06-D3(BJ) single point of a molecule in our DFT code, with a search for lower electronic states, 2 runs (5 to 13 atoms): 24 to 29 s each on 8 vCPUs (AMD EPYC, Intel Xeon).", "ωB97M-V single point of a molecule in our DFT code, with a search for lower electronic states, 2 runs (5 to 13 atoms): 34 to 51 s each on 8 vCPUs (AMD EPYC).", "rev-vdW-DF2 single point in our DFT code, with a search for lower electronic states (224 atoms): 91 s on 16 vCPUs (AMD EPYC).", "RPBE single point in our DFT code, with a search for lower electronic states (224 atoms): 113 s on 16 vCPUs (AMD EPYC).", "HSE06-D3(BJ) single point in our DFT code, with a search for lower electronic states (224 atoms): 23 s on one H200.", "ωB97M-V single point in our DFT code, with a search for lower electronic states (224 atoms): 84 s on one H200.", "rev-vdW-DF2 single points on 4 structures in our DFT code, with a search for lower electronic states (237 atoms): 698 s on 16 vCPUs (AMD EPYC).", "RPBE single points on 4 structures in our DFT code, with a search for lower electronic states (237 atoms): 543 s on 16 vCPUs (AMD EPYC).", "HSE06-D3(BJ) single points on 4 structures in our DFT code, with a search for lower electronic states (237 atoms): 102 s on one H200.", "ωB97M-V single points on 4 structures in our DFT code, with a search for lower electronic states (237 atoms): 341 s on one H200.", "r²SCAN+rVV10 force constants by finite differences in our DFT code, 5 runs (224 to 237 atoms): 567 to 8,786 s each on 16 vCPUs (AMD EPYC, Intel Xeon).", "r²SCAN+rVV10 force constants by finite differences in our DFT code, 2 runs (5 to 13 atoms): 95 to 209 s each on 8 vCPUs (AMD EPYC, Intel Xeon)."]}